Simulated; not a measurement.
{"formula": "Cs2MgVCl6", "space_group": "P-3m1", "property": "orbital make-up of the electronic states", "method": {"name": "r²SCAN+U+rVV10 (U = 1 eV on V), with Löwdin's projections of the states", "program": "our DFT code", "known_error": "In our tests on eleven compounds of Cr to Ni, VASP's U, which acts on other orbitals than our DFT code's, gave the d states 1 to 9 points more of the valence edge, in one made the lowest empty state another band's, and moved the d states' centre up by up to 0.4 eV and the anion's p down by up to 0.6 in the five where those were compared, while another choice of orbitals often changes a share by 10 to 60% of itself."}, "notes": ["Our DFT code projects the states on free atoms' orbitals, made orthogonal by Löwdin's method, and our own script averages over energy, so counts and shares are approximate.", "A shell's centre is the mean energy of the middle 80% of its filled states, over all its element's atoms, and its marks are the means around their 10% and 90% points. Its count includes its share of the bonds, so a formally empty shell has one too.", "Energies are from the valence-band top, and states are counted down to −17 eV. A shell may have gaps between its marks, so its centre is a mean and needn't be a level. Weight in a distant band can pull a mark far out, and the centre too.", "The U lowers the filled states of the shell that it acts on and raises the empty ones, so these figures depend on its size.", "The shares of the highest filled and the lowest empty state are means over any states that are degenerate with them. Those within 0.3 eV can differ, since a flatter band nearby can outweigh that state.", "The rest of the states lies in shells that aren't named, such as most elements' outer s, or in no orbital, as between the atoms. Most metals' empty p shells aren't projected on, so their neighbours' counts and shares take in part of that weight.", "The empty d shell of Cs isn't projected on, so the other atoms' shares take in part of that weight.", "These states are calculated without spin–orbit coupling, which would split Cs 5p.", "The remaining notes are on the crystal's structure and ground state.", "In our tests on five chlorides and bromides, the gap in r²SCAN with a U was up to 1.5 eV too narrow.", "r²SCAN+U+rVV10 can choose the wrong magnetic order, or give one to a crystal that really has none."], "values": {"filled_shells": {"Cs 5p": {"electrons_per_atom": 6.0, "centre_eV": -7.94, "lower_mark_eV": -8.0, "upper_mark_eV": -7.6}, "V 3d": {"electrons_per_atom": 3.7, "centre_eV": -0.94, "lower_mark_eV": -4.3, "upper_mark_eV": 0.0}, "Cl 3p": {"electrons_per_atom": 5.7, "centre_eV": -3.44, "lower_mark_eV": -4.8, "upper_mark_eV": -2.5}}, "shares_within_0.3_eV_of_the_valence_band_top_percent": {"V 3d": 86, "Cl 3p": 13, "the rest": 1}, "shares_within_0.3_eV_of_the_conduction_band_bottom_percent": {"V 3d": 79, "Cl 3p": 13, "the rest": 9}, "shares_of_the_highest_filled_state_percent": {"V 3d": 86, "Cl 3p": 13, "the rest": 1}, "shares_of_the_lowest_empty_state_percent": {"V 3d": 79, "Cl 3p": 11, "the rest": 10}}, "structure": {"cell": {"a": 7.178, "c": 6.103}, "sites": [["Cs", "2d", "1/3", "2/3", 0.2553], ["Mg", "1a", 0, 0, 0], ["V", "1b", 0, 0, 0.5], ["Cl", "6i", 0.1586, 0.8414, 0.7498]], "relaxed_in": "r²SCAN+U+rVV10 (U = 1 eV on V)", "starting_structure": "a calculated one, made by putting other elements into a structure from the Materials Project or the Crystallography Open Database and relaxing it with the learned potential PET-OMat"}, "ground_state": {"method": "r²SCAN+U+rVV10", "program": "our DFT code", "energy_above_hull_meV_per_atom": 6, "magnetic_order": "antiferromagnetic"}, "notes_on_the_results": {"notes": ["The highest energy at which Cs 5p holds most of the states is −7.84 eV, and the next band begins 2.15 eV above that."]}, "run_times": {"this_property": ["Our DFT code, r²SCAN+U+rVV10 single point with density of states (20 atoms, 4×4×4 k-mesh, 9×9×9 k-mesh for the density of states, spin-polarised): 4.0 min on 16 vCPUs (Intel Xeon)."]}}